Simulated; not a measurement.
{"step": "Co(Me-amd)2* → Co(CH3NC(CH2)NCH3)(Me-amd)* + H*", "covered_by": "N(CH3)2*, 4 in the cell, or 2.7 a nm²", "abbreviations": {"Me-amd": "N,N'-dimethylacetamidinate, C4H9N2"}, "face": "CoSi₂(111)", "about": "Part of a network of reactions for the thermal atomic layer deposition of CoSi2 on itself. The slab was cut from the crystal at rev-vdW-DF2's lattice (a = 5.349 Å), and is 10.7 Å thick, with its lowest 50% of atoms held and Si outermost. In rev-vdW-DF2 it had the lowest surface energy of 18 endings of 9 low-index faces that aren't polar, each in its smallest cell, at chemical potentials midway between those of the film's equilibria with its two neighbouring solids. In rev-vdW-DF2's tests of this slab with Cl, CO and an adatom, a finer k-mesh than the energies' moved an energy of adsorption by up to 0.02 eV (1.6%), a wider cell (where the site was the same) by 0.01 eV (1.2%), and more held layers by 0.09 eV (7.5%), where the percentages are of those energies' mean size.", "method": "Plane-wave PAW DFT in our DFT code. rev-vdW-DF2 made the structures and vibrations, from starts that learned potentials proposed, and r²SCAN+rVV10, optB88-vdW and RPBE are single points on those structures. optB88-vdW is close kin to rev-vdW-DF2, so their agreement shows little. RPBE has no dispersion, so it binds large fragments too weakly, to the slab and to each other. A star marks what is adsorbed. Energies are electronic, with no zero-point energy unless they say so. PET-MAD ran with D3 dispersion. The slab is Co48Si96, with its lowest 72 atoms held, in a cell of 1.49 nm² by 30 Å, with a dipole correction. Its k-mesh is 2×2 shifted for structures and 3×3 shifted for energies, which are extrapolated from a Gaussian smearing of 0.2 eV. Each energy had a search for lower electronic states. rev-vdW-DF2's also tested for a magnet, and the other methods have spin only where it found one. In a bond or a structure the slab's atoms are marked (s) and the layer's (l), and z is from the slab's highest atom under the layer alone. Atoms count as bonded within 1.22 times the sum of their covalent radii plus 0.1 Å, and hollows of different stacking aren't told apart. Wavenumbers are with the slab held still, so by the reduced mass the stretch of a bond to one of its atoms is too low, by up to about half where that atom is much the lighter. The layer is held still too, so the stretch of a heavy atom's bond to one of its light atoms can be several times too low. The layer's copies are spectators, and whatever the equation names is added to them. Every structure has that same count, which stay whole on the slab but are arranged anew, and its energy is taken against the layer alone, as its own search arranged it, which needn't be the lowest way. What is added can squeeze the spectators into the rest of a small cell, which can cost more than on a wide face at this coverage. Only a metal atom that is added, bare or in a complex, may bond to spectators, and not if one of its ligands is their like. Any other bond to one counts as another species, and so as another step. Whether such a layer would form, or last at a process's temperature, isn't tested here. Each reactant and product is at its lowest found, in a cell of its own with the whole layer. But Co(Me-amd)2* was sought by landing the free molecule, so a lower form may lie behind a barrier. A path may pass through such a form, and the values still count from the given one.", "the_layer_alone_in_rev-vdW-DF2": {"copies_by_their_bonds": {"N to 1 Co and 1 Si": 4}}, "search": "The learned potential PET-MAD began 18 scans and 40 guesses with the bonds half made, tried tops in 112 further arrangements of the spectators, and refined the lowest. A further search put DFT's top on the clean face among the spectators. DFT tried only the lowest few paths, and a lower one may exist. Moves between sites, of the spectators too, are taken to be faster than the step.", "known_errors": ["Against 15 barriers of small molecules on Ru, Rh, Ir and NiAl, derived from measurements (three are those of functionals that match molecular beams, one of them RPBE), the mean absolute error was 0.41 eV (46% of the mean size) in rev-vdW-DF2, 0.50 (55%) in r²SCAN+rVV10, 0.35 (39%) in optB88-vdW and 0.16 (18%) in RPBE. On average rev-vdW-DF2 put the 7 from the gas 0.56 eV (77%) too low, the 5 splittings on the surface 0.29 eV (31%) too low and the 3 recombinations 0.28 eV (22%) too high. In rev-vdW-DF2, 29 differences between them of over 0.2 eV (0.87 on average) were 58% off, and 86% had the right sign. So rev-vdW-DF2 missed our pass mark (0.2 eV and 25%, with differences under 50% off and 85% right in sign). RPBE met it. Trends between faces are barely tested. No measured case had a halogen, a precursor or a large ligand, or was on Mo or a silicide.", "In all 26 whole reactions that were checked against tabulated enthalpies (of metal halides, carbonyls and RuO₄), all four methods put the way from the gaseous precursor to the film too far uphill, by a mean 1.6 to 1.9 eV a molecule (47% to 57% of the mean size). Their spread doesn't show this error, and how it's shared among the steps is unknown.", "That check is of clean faces. Among spectators only two values were checked, water's binding among O on Ru and CO's barrier to burning among O on Rh (with 0.44 of a layer, against the measured 0.5), and the mean absolute error was 0.18 eV (20% of the mean size) in rev-vdW-DF2, 0.33 (37%) in r²SCAN+rVV10, 0.18 (21%) in optB88-vdW and 0.27 (30%) in RPBE. These are too few for a pass.", "A lower arrangement may exist. A fragment that is no step's reactant has seldom had such a start.", "Of 161 random states and tops on covered faces, a search twice as long from another seed found one lower by over 0.1 eV for 29 (18%), by 1.12 eV at most, and only a higher one for 25. It found one for 1 of the 2 that had none.", "In 14 random cases with no spin in the narrower cells, VASP's r²SCAN+rVV10 gave the saddles' heights over their two ends within 0.008 eV of this program's on average (1.0% of their mean size), and 0.04 eV at worst."], "outcome": "The top is a saddle that was converged on DFT's forces, with a negative curvature along its mode. DFT relaxations from its two sides gave the structures before and after it. Those could stop at 0.05 eV/Å, so either may be a shelf and no true minimum.", "top_above_the_reactants_eV": {"covered": {"rev-vdW-DF2": 0.74, "r²SCAN+rVV10": 0.68, "optB88-vdW": 0.84, "RPBE": 1.08, "range": "0.40 eV, 48% of their mean size (0.16 eV without RPBE)"}, "clean": {"rev-vdW-DF2": 0.68, "r²SCAN+rVV10": 0.56, "optB88-vdW": 0.81, "RPBE": 1.05}}, "top_above_the_free_molecule_eV": {"covered": {"rev-vdW-DF2": -2.32, "r²SCAN+rVV10": -2.43, "optB88-vdW": -2.35, "RPBE": 1.56, "range": "3.99 eV, 184% of their mean size (0.11 eV without RPBE)", "signs": "differ, but only by RPBE's"}, "clean": {"rev-vdW-DF2": -3.42, "r²SCAN+rVV10": -3.65, "optB88-vdW": -3.28, "RPBE": -0.73}}, "rise_of_the_top_from_the_clean_face_eV": {"rev-vdW-DF2": 1.1, "r²SCAN+rVV10": 1.22, "optB88-vdW": 0.93, "RPBE": 2.29, "range": "1.36 eV, 98% of their mean size (0.29 eV without RPBE)", "signs": "agree"}, "entrance": "PET-MAD pressed the molecule through the layer onto the slab and lifted it off in several ways, and DFT relaxed only the highest point of the lowest one or two, with the height of its centre held and springs that keep its bonds from stretching far, which can raise it. A point whose layer then moved by over 0.8 Å is passed over, so the easiest way in may be lower. It lay 3.1 Å from the slab, and at -0.53 eV against the free molecule in rev-vdW-DF2. So no clear barrier over the gas was seen, but the potential may hide one further in.", "rates": {"about": "By transition-state theory, at kT/h over the highest in free energy of the top and the two sides, with no tunnelling, diffusion or count of equivalent paths. Where two fragments meet, a constant is per site, and is to be multiplied by both coverages. The adsorbate's atoms vibrate harmonically on a rigid slab, with imaginary modes and those under 50 cm⁻¹ raised to that, which understates the entropy of what is loosely bound. They leave out the layer's own vibrations and the entropy of its arrangements. The products apart have no energy here, so no rise to them is counted.", "°C": [200, 300, 400], "forward": {"rev-vdW-DF2_zero_point_change_to_the_top_eV": -0.2, "rev-vdW-DF2_prefactor_over_the_top_at_300_°C_per_s": "3.6e+12", "log10_rate_constant_per_s": {"rev-vdW-DF2": [6.8, 7.9, 8.6], "r²SCAN+rVV10": [7.4, 8.4, 9.0], "optB88-vdW": [5.7, 6.9, 7.8], "RPBE": [3.2, 4.9, 6.1], "range": [4.2, 3.5, 2.9], "range_without_RPBE": [1.7, 1.5, 1.2]}}, "from_the_gas": {"about": "Of an ideal gas that is trapped at every collision, and then either leaves or takes this step, on 15 sites a nm². It assumes a free way to where the path begins, which may be a ready hole in the layer, so the real chance may be orders of magnitude lower.", "collisions_per_site_and_s_at_10_Pa": [5300.0, 4800.0, 4500.0], "log10_chance_per_collision_if_the_way_in_is_free": {"rev-vdW-DF2": [0.0, 0.0, 0.0], "r²SCAN+rVV10": [0.0, 0.0, 0.0], "optB88-vdW": [0.0, 0.0, 0.0], "RPBE": [-28.7, -25.8, -23.8], "range": [28.7, 25.8, 23.8], "range_without_RPBE": [0.0, 0.0, 0.0]}}}, "in_rev-vdW-DF2": {"apart": {"Co(Me-amd)2*": "Co to 3 Co and 4 Si; N to 1 Co; N to 1 Si (×2)"}, "along_the_path": {"before": {"eV_against_the_top_on_the_structures_mesh": -0.5, "parting_C23–H26_Å": 1.1, "bonded": "Co to 2 Co and 4 Si; N to 1 Si; N to 1 Co and 1 Si"}, "top": {"eV_against_the_top_on_the_structures_mesh": 0.0, "parting_C23–H26_Å": 1.39, "bonded": "Co to 3 Co and 4 Si; N to 1 Si (×2); H to 1 Si; N to 1 Co and 1 Si"}, "after": {"eV_against_the_top_on_the_structures_mesh": -0.55, "parting_C23–H26_Å": 2.56, "bonded": "Co to 3 Co and 4 Si; N to 1 Si (×2); H to 1 Si; N to 1 Co and 1 Si"}}, "at_the_top": {"bonds_to_the_slab_Å": {"Co1–Si(s)": [2.28, 2.37, 2.4, 2.41], "Co1–Co(s)": [2.55, 2.6, 2.79], "N6–Si(s)": [1.88], "N21–Si(s)": [1.92], "H26–Si(s)": [1.75], "N27–Si(s)": [1.81], "N27–Co(s)": [2.17]}, "own_bonds_Å": {"C2–N6": 1.46, "N6–C7": 1.35, "C7–C8": 1.51, "Co1–N12": 1.98, "C7–N12": 1.32, "N12–C13": 1.46, "Co1–N21": 2.22, "C17–N21": 1.46, "N21–C22": 1.41, "C22–C23": 1.4, "C23–H26": 1.39, "C22–N27": 1.42, "N27–C28": 1.47}, "bader_charge_e": -2.02, "bader_charges_e": {"Co1": 0.15, "C2": 0.33, "N6": -1.39, "C7": 1.02, "C8": 0.01, "N12": -1.1, "C13": 0.34, "C17": 0.34, "N21": -1.28, "C22": 0.66, "C23": -0.04, "N27": -1.35, "C28": 0.29}, "work_function_eV": {"the_layer_alone": 3.52, "with_it": 2.76}, "wavenumbers_cm-1": "970i 87 100 122 129 141 148 159 163 191 197 204 216 229 240 244 251 258 264 281 289 290 319 329 364 374 389 422 440 484 511 538 558 591 623 625 790 807 897 912 969 1000 1017 1032 1051 1073 1083 1087 1089 1096 1098 1133 1137 1154 1168 1228 1245 1346 1349 1366 1370 1381 1391 1407 1413 1416 1422 1431 1433 1438 1445 1456 1460 1469 1493 1534 2874 2892 2913 2918 2933 2945 2946 2963 2966 2987 2990 3008 3066 3068 3068 3085 3090", "to_the_nearest_spectators_Å": ["H29–H(l) 1.88", "H18–H(l) 2.10", "H15–H(l) 2.10"], "structure_Å": "Co1 0.00 0.00 0.85; C2 -0.35 -3.98 2.64; H3 0.48 -3.95 3.37; H4 -1.19 -4.53 3.09; H5 0.00 -4.57 1.78; N6 -0.71 -2.65 2.19; C7 -0.86 -1.65 3.07; C8 -1.11 -1.94 4.53; H9 -0.99 -3.00 4.76; H10 -0.44 -1.36 5.17; H11 -2.14 -1.66 4.80; N12 -0.82 -0.41 2.61; C13 -1.20 0.65 3.54; H14 -2.07 0.37 4.16; H15 -1.48 1.54 2.98; H16 -0.38 0.92 4.23; C17 2.14 -0.39 3.06; H18 1.64 -1.36 2.93; H19 1.70 0.13 3.93; H20 3.21 -0.57 3.28; N21 1.94 0.41 1.86; C22 2.48 1.71 1.92; C23 3.74 2.00 2.46; H24 3.95 3.06 2.66; H25 4.16 1.31 3.20; H26 4.70 1.82 1.47; N27 1.72 2.69 1.23; C28 0.69 3.22 2.14; H29 1.17 3.70 3.01; H30 0.06 3.95 1.61; H31 0.07 2.40 2.49; Si(s) 0.09 -0.13 -1.54; Co(s) 1.17 -2.00 -0.70; Co(s) 1.12 1.75 -0.63; Co(s) -2.08 -0.22 -0.69; Si(s) -0.81 -2.18 0.37; Si(s) -1.11 1.77 -0.06; Si(s) 2.27 -0.20 0.07; Si(s) 5.43 1.79 -0.12; Si(s) 2.34 3.67 -0.16; H(l) 2.44 5.08 2.79; H(l) 2.94 -3.00 3.08; H(l) -3.05 1.77 1.59"}}, "notes": ["Each method takes the free molecule at its own lowest spin, with 1 unpaired electron in rev-vdW-DF2, but 3 in r²SCAN+rVV10. On the surface they all began from rev-vdW-DF2's spin, so one that favours another may bind it too weakly, by up to several tenths of an eV.", "In RPBE the reactant lies above the free molecule at this structure, so barriers and rates from that state mean little there."], "doubts": ["Some of these results are doubtful; see the notes after them."], "notes_on_the_results": {"doubts": ["In rev-vdW-DF2 1 of 4 starts of Co(Me-amd)2* didn't stay as they were. The lowest of those became Co(Me-amd)* + Me-amd*, 0.28 eV below the given state, which may be short-lived."]}, "run_times": ["a search for a fragment's layers with the learned potential PET-MAD (234 atoms): 5,157 s on 16 vCPUs (AMD EPYC).", "anneals by molecular dynamics, and relaxations with a learned potential, and not DFT (180 atoms): 103 s on one shared H100.", "relaxations with a learned potential, and not DFT (180 atoms): 1 s on one shared H100.", "rev-vdW-DF2 relaxation of a slab in our DFT code, 5 runs (180 atoms): 101 to 258 s each on 16 vCPUs (AMD EPYC, Intel Xeon).", "rev-vdW-DF2 single point on a slab in our DFT code, with a search for lower electronic states, 3 runs (180 atoms): 62 to 1,088 s each on 16 vCPUs (AMD EPYC, Intel Xeon).", "a search for a fragment's poses with the learned potential PET-MAD (175 atoms): 1,896 s on 16 vCPUs (AMD EPYC).", "a search for a step's saddles with the learned potential PET-MAD, 3 runs (175 to 211 atoms): 850 to 5,840 s each on 16 vCPUs (AMD EPYC, Intel Xeon).", "a search for a fragment's poses among spectators with the learned potential PET-MAD (211 atoms): 4,600 s on 16 vCPUs (Intel Xeon).", "rev-vdW-DF2 search for a saddle and its ends in our DFT code, with the learned potential PET-MAD choosing the steps (211 atoms): 2,184 s on 16 vCPUs (Intel Xeon).", "r²SCAN+rVV10 single point on a slab in our DFT code, with a search for lower electronic states (180 atoms): 347 s on 16 vCPUs (AMD EPYC).", "optB88-vdW single point on a slab in our DFT code, with a search for lower electronic states (180 atoms): 307 s on 16 vCPUs (Intel Xeon).", "RPBE single point on a slab in our DFT code, with a search for lower electronic states (180 atoms): 82 s on 16 vCPUs (AMD EPYC).", "rev-vdW-DF2 single point on a slab in our DFT code, with a search for lower electronic states (211 atoms): 389 s on 32 vCPUs (AMD EPYC).", "r²SCAN+rVV10 single point on a slab in our DFT code, with a search for lower electronic states (211 atoms): 385 s on 32 vCPUs (Intel Xeon).", "optB88-vdW single point on a slab in our DFT code, with a search for lower electronic states (211 atoms): 97 s on 32 vCPUs (AMD EPYC).", "RPBE single point on a slab in our DFT code, with a search for lower electronic states (211 atoms): 55 s on 32 vCPUs (AMD EPYC).", "rev-vdW-DF2 force constants of an adsorbate by finite differences in our DFT code, 6 runs (211 atoms): 939 to 1,889 s each on 16 vCPUs (AMD EPYC, Intel Xeon)."]}